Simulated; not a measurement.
{"formula": "C14H26CdN2O14S2", "space_group": "P-1", "property": "band gap", "method": {"name": "HSE06, without phonons or spin–orbit coupling, but for the values that name the coupling", "program": "dft", "known_error": ""}, "notes": ["HSE06's band edges were sought on its k-mesh, at points where the ground state's bands lie at or near their edges, and where its own levels pointed to a narrower gap. So a place that symmetry doesn't fix is usually taken from those bands, and is only rough.", "Coordinates of k are in the reciprocal axes of the conventional cell."], "structure": {"cell": {"a": 7.694, "b": 7.775, "c": 9.776, "alpha": 91.09, "beta": 101.61, "gamma": 105.75}, "sites": [["N", "2i", 0.072, 0.0484, 0.4708], ["H", "2i", 0.009, 0.1272, 0.2862], ["H", "2i", 0.0593, 0.7358, 0.82], ["H", "2i", 0.0399, 0.6852, 0.14], ["H", "2i", 0.1698, 0.5402, 0.9797], ["H", "2i", 0.1328, 0.6008, 0.5843], ["H", "2i", 0.2073, 0.4986, 0.8377], ["H", "2i", 0.174, 0.5253, 0.3465], ["H", "2i", 0.2356, 0.82, 0.1386], ["H", "2i", 0.2294, 0.0779, 0.6711], ["H", "2i", 0.3241, 0.2825, 0.0857], ["H", "2i", 0.3084, 0.0644, 0.313], ["H", "2i", 0.3779, 0.1614, 0.9798], ["H", "2i", 0.3947, 0.8066, 0.7545], ["Cd", "1a", 0, 0, 0], ["C", "2i", 0.2255, 0.1038, 0.5616], ["C", "2i", 0.2642, 0.6576, 0.5552], ["C", "2i", 0.2857, 0.6152, 0.4221], ["C", "2i", 0.397, 0.1945, 0.5204], ["C", "2i", 0.4212, 0.1568, 0.3861], ["C", "2i", 0.4107, 0.7715, 0.6509], ["C", "2i", 0.4531, 0.69, 0.3842], ["O", "2i", 0.0516, 0.8586, 0.8099], ["O", "2i", 0.1088, 0.8127, 0.1458], ["O", "2i", 0.1144, 0.5316, 0.8799], ["O", "2i", 0.3042, 0.1586, 0.0507], ["O", "2i", 0.3099, 0.4942, 0.1486], ["O", "2i", 0.3523, 0.3961, 0.7809], ["O", "2i", 0.4663, 0.8084, 0.1396], ["S", "2i", 0.4721, 0.6436, 0.2106]], "relaxed_in": "r²SCAN+rVV10", "starting_structure": "a measured one from the Crystallography Open Database"}, "values": {"band_gap_eV": 3.39, "gap_type": "indirect", "valence_top_at": "zone-boundary point k = (0.5, −0.5, 0)", "conduction_bottom_at": "zone-boundary point k = (0, 0.5, −0.5)", "least_direct_gap_eV": 3.61, "least_direct_gap_at": "near k = (0.33, 0.33, −0.33)", "band_gap_with_spin_orbit_eV": 3.39}, "ground_state": {"method": "r²SCAN+rVV10", "program": "dft", "energy_above_hull_meV_per_atom": 177, "band_gap_eV": 2.7, "magnetic_order": "none"}, "notes_on_the_results": {"notes": ["Spin–orbit coupling doesn't change the gap in r²SCAN on this structure, and so is taken not to change HSE06's.", "The remaining notes are on the crystal's structure and ground state.", "Its volume ends 7% smaller than in the measured structure from which it began. The calculation leaves out thermal and zero-point expansion."]}, "run_times": {"this_property": ["HSE06 single point with band energies (59 atoms, 18 k-points, bands at 7 k-points): 29 s on 32 vCPUs (AMD EPYC).", "r²SCAN single point, 2 runs (59 atoms): 8 s (18 k-points) and 16 s (75 k-points) on 16 vCPUs (AMD EPYC).", "r²SCAN single point with band energies, 3 runs (59 atoms, 18 k-points): from 9 s (bands at 15 k-points) to 23 s (bands at 108 k-points) on 16 vCPUs (AMD EPYC), summing to 52 s.", "r²SCAN+SOC single point with band energies (59 atoms, 18 k-points, with a search for the band edges over many further k-points): 25 s on 16 vCPUs (AMD EPYC).", "Together these used 42 vCPU-minutes.", "Of these, the runs added for a study of the band edges with spin–orbit coupling (methods run: r²SCAN, r²SCAN+SOC) used 27 vCPU-minutes.", "A calculation may also rest on runs that weren't added for it."]}}